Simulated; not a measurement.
{"formula": "BaAgTeF", "space_group": "P4/nmm", "property": "electronic permittivity and Born charges", "method": {"name": "HSE06 perturbation theory, with the ions held, on the structure from r²SCAN+rVV10", "program": "dft", "known_error": "In our tests of HSE06 on 19 crystals without moments, the electronic permittivity was typically 2% from the measured one, and at worst 35% too low."}, "notes": ["The indices and the reflectance, at normal incidence, hold well below the gap and above the vibrations, and the polarisability is by Clausius and Mossotti's relation. A single permittivity is a mean over directions, and the single index and the reflectance follow from the mean electronic permittivity. The principal indices are listed lowest first, and the birefringence is their spread.", "Tensors have x along a and y in the plane of a and b, and a Born tensor is that of the atom at its site's listed position, with a row for each direction of the field.", "The structure's stability wasn't tested in HSE06.", "The values leave out spin–orbit coupling.", "The remaining notes are on the crystal's structure and ground state.", "r²SCAN+rVV10 puts Cu's and Ag's filled d levels too high, so such a compound's gap is typically 0.6 to 1.1 eV too narrow, and can close.", "With spin–orbit coupling a gap in r²SCAN+rVV10 is usually too narrow, so it needn't be nearer the real one than the gap without."], "caution": "Some of these results are doubtful; see the notes after them.", "structure": {"origin_choice": 2, "cell": {"a": 4.529, "c": 9.545}, "sites": [["Ag", "2a", 0.75, 0.25, 0], ["Ba", "2c", 0.25, 0.25, 0.3538], ["Te", "2c", 0.25, 0.25, 0.8129], ["F", "2b", 0.75, 0.25, 0.5]], "relaxed_in": "r²SCAN+rVV10", "starting_structure": "a calculated one from the Materials Project"}, "values": {"electronic_permittivity": 5.52, "refractive_index": 2.35, "principal_refractive_indices": [2.146, 2.445, 2.445], "birefringence": 0.299, "reflectance_below_the_gap": 0.162, "electronic_polarisability_Å3_per_formula_unit": 14.0, "electronic_permittivity_tensor": [[5.98, 0, 0], [0, 5.98, 0], [0, 0, 4.61]], "born_charges_e": [{"site": "Ag", "mean": 0.95, "tensor": [[1.15, 0, 0], [0, 1.15, 0], [0, 0, 0.55]]}, {"site": "Ba", "mean": 3.05, "tensor": [[2.85, 0, 0], [0, 2.85, 0], [0, 0, 3.44]]}, {"site": "Te", "mean": -2.13, "tensor": [[-2.43, 0, 0], [0, -2.43, 0], [0, 0, -1.52]]}, {"site": "F", "mean": -1.87, "tensor": [[-1.57, 0, 0], [0, -1.57, 0], [0, 0, -2.47]]}]}, "ground_state": {"method": "r²SCAN+rVV10", "program": "dft", "energy_above_hull_meV_per_atom": 0, "magnetic_order": "none"}, "notes_on_the_results": {"notes": ["The field's k-mesh was a little too coarse. So HSE06's response is corrected by two thirds of the change that r²SCAN shows from that mesh to a converged one, since HSE06's electronic permittivity changed by about that share in our tests. Uncorrected, the mean electronic permittivity is 5.41."]}, "run_times": {"this_property": ["HSE06 single point (8 atoms, 32 k-points): 20 s on 16 vCPUs (AMD EPYC).", "HSE06 DFPT permittivity and Born charges with their ground state (8 atoms, 32 k-points): 4.3 min on 16 vCPUs (AMD EPYC).", "r²SCAN DFPT permittivity and Born charges with their ground state, 2 runs (8 atoms): 43 s (32 k-points) and 11 min (72 k-points, 576-point k-mesh for the field's response in a reduced basis) on 4 vCPUs.", "Together these used 2.0 vCPU-hours."]}}